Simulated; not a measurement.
{"formula": "Mn3ReO6", "space_group": "P1", "property": "orbital make-up of the electronic states", "method": {"name": "r²SCAN+U (U = 1.7 eV on Mn), with Löwdin's projections of the states", "program": "our DFT code", "known_error": "In our tests on eleven compounds of Cr to Ni, VASP's U, which acts on other orbitals than our DFT code's, gave the d states 1 to 9 points more of the valence edge, in one made the lowest empty state another band's, and moved the d states' centre up by up to 0.4 eV and the anion's p down by up to 0.6 in the five where those were compared, while another choice of orbitals often changes a share by 10 to 60% of itself."}, "notes": ["Our DFT code projects the states on free atoms' orbitals, made orthogonal by Löwdin's method, and our own script averages over energy, so counts and shares are approximate.", "A shell's centre is the mean energy of the middle 80% of its filled states, over all its element's atoms, and its marks are the means around their 10% and 90% points. Its count includes its share of the bonds, so a formally empty shell has one too.", "What a shell has below the lowest energy that is counted, as in the 2s bands of N, O and F, is left out, so its count can be short.", "Energies are from the Fermi level, and states are counted down to −12 eV. A shell may have gaps between its marks, so its centre is a mean and needn't be a level. Weight in a distant band can pull a mark far out, and the centre too.", "The U lowers the filled states of the shell that it acts on and raises the empty ones, so these figures depend on its size.", "Densities of states are of both spins, and are converged to about 5%, except beside narrow peaks and in dips. Those at the Fermi level are averaged over about 0.1 eV, so beside a steep edge they take in its tail.", "The rest of the states lies in shells that aren't named, such as most elements' outer s, or in no orbital, as between the atoms. Most metals' empty p shells aren't projected on, so their neighbours' counts and shares take in part of that weight.", "These states are calculated without spin–orbit coupling, which would split Re 5d.", "The remaining notes are on the crystal's structure and ground state.", "The magnetic orders were compared without spin–orbit coupling, which is strong on Re, and can change which is lowest.", "r²SCAN+U can choose the wrong magnetic order, or give one to a crystal that really has none."], "caution": "The crystal's structure or ground state is in some doubt; see the notes after the results.", "structure": {"cell": {"a": 5.293, "b": 5.376, "c": 7.735, "alpha": 89.73, "beta": 89.6, "gamma": 89.87}, "sites": [["Mn", "1a", 0, 0, 0], ["Mn", "1a", 0.0014, 0.9137, 0.4862], ["Mn", "1a", 0.4803, 0.5047, 0.9852], ["Mn", "1a", 0.4841, 0.4125, 0.5009], ["Mn", "1a", 0.4945, 0.9624, 0.7403], ["Mn", "1a", 0.99, 0.4515, 0.2383], ["Re", "1a", 0.4999, 0.9465, 0.2339], ["Re", "1a", 0.9854, 0.4634, 0.7361], ["O", "1a", 0.1086, 0.5326, 0.4964], ["O", "1a", 0.1377, 0.7652, 0.798], ["O", "1a", 0.2, 0.7564, 0.1628], ["O", "1a", 0.3003, 0.2935, 0.79], ["O", "1a", 0.3326, 0.2321, 0.158], ["O", "1a", 0.379, 0.0272, 0.4677], ["O", "1a", 0.6216, 0.8838, 0.9966], ["O", "1a", 0.6377, 0.6384, 0.3017], ["O", "1a", 0.6793, 0.6376, 0.675], ["O", "1a", 0.8176, 0.1036, 0.2835], ["O", "1a", 0.8358, 0.1697, 0.6568], ["O", "1a", 0.8666, 0.3875, 0.9677]], "relaxed_in": "r²SCAN+U (U = 1.7 eV on Mn)", "starting_structure": "a calculated one from the Materials Project"}, "values": {"filled_shells": {"Mn 3d": {"electrons_per_atom": 5.2, "centre_eV": -3.67, "lower_mark_eV": -6.2, "upper_mark_eV": -1.7}, "Re 5d": {"electrons_per_atom": 4.1, "centre_eV": -6.05, "lower_mark_eV": -8.0, "upper_mark_eV": -0.8}, "O 2p": {"electrons_per_atom": 5.1, "centre_eV": -5.02, "lower_mark_eV": -7.6, "upper_mark_eV": -2.3}}, "states_at_the_fermi_level_per_eV_per_atom": 0.055, "mean_states_per_eV_per_atom_in_ranges_from_the_fermi_level": {"−1.5 to 0 eV": 0.19, "−0.3 to 0 eV": 0.14, "0 to 0.3 eV": 0.16, "0 to 1.5 eV": 0.33}, "shares_at_the_fermi_level_percent": {"Re 5d": 51, "O 2p": 35, "Mn 3d": 9, "the rest": 5}, "states_at_the_fermi_level_per_eV_per_atom_of_its_element": {"Mn 3d": 0.016, "Re 5d": 0.28, "O 2p": 0.033}}, "ground_state": {"method": "r²SCAN+U", "program": "our DFT code", "energy_above_hull_meV_per_atom": 31, "magnetic_order": "ferrimagnetic", "kind_of_order_is_decided_in_this_method": false}, "notes_on_the_results": {"notes": ["Within 1.5 eV of the Fermi level the density of states, per eV and atom and averaged over about 0.1 eV, is highest (0.66) at +0.65 eV. It stays above half of that from +0.28 to +0.97 eV. Within 1.5 eV of the Fermi level it is lowest (0.015) at the upper end of that range.", "The remaining notes are on the crystal's structure and ground state.", "The crystal's relaxation began in space group P2_1/c with 20 atoms in the primitive cell, and didn't keep that symmetry.", "The magnetic order is undecided, since the lowest states are too close to rank with confidence.", "The electrons with a U may settle in several states, and this is the lowest that a search found in this cell.", "The crystal comes out as a metal with its U, which suits insulators: a U favours moments, and an order of charges or orbitals that would open a gap can be missed."]}, "run_times": {"this_property": ["Our DFT code, r²SCAN+U single point with density of states (20 atoms, 245 k-points, 1,404-point k-mesh for the density of states, spin-polarised): 8.6 min on 16 vCPUs (AMD EPYC)."]}}